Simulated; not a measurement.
{"material": "amorphous SiO₂/largely crystalline HfO₂ with an oxide layer of 75% B and 25% Ti", "family": "dipole layers between amorphous silica and largely crystalline hafnia", "design": {"dopant": "B", "codopant": "Ti", "share": 25}, "added_cations_1e14_per_cm2": {"B": 5.44, "Ti": 1.81}, "method": "Learned potentials made this structure. NEP89 quenched the two films, and PET-MAD relaxed them, and then, with every mass set to 25 u, melted the middle of the stack at 5000 K, held it at 3200 K for 4.5 ps, cooled it to 1400 K in 9 ps and then to 100 K, and relaxed it. r²SCAN at 500 eV (PAW, Γ point, dipole correction) then relaxed it for up to 12 steps, towards 0.12 eV/Å. Atoms tagged 0 stayed where the potentials put them, and those tagged 2 moved as one body. The undoped stacks' and crystalline oxides' values were calculated beforehand in the DFT code, with the same PAW files. A threshold shift is the vacuum step of a blank, which is the same stack with a layer of HfO₂, less this stack's.", "check_against_measurements": "This method missed its check: for six elements, differences between mean shifts were 0.32 V off, where 0.25 was allowed and predicting no change gives 0.44. That supports a large change's direction, and not its size. The other quantities are unchecked. No measured shift was compared for B. Measured with Ti alone, in other stacks: about +0.25 V for 1 nm of its oxide (Maeng et al., Applied Physics Letters 96, 082905, 2010).", "limits": "There is no silicon channel, gate metal or fixed charge, and the layer was put at the interface by hand. The potentials have no explicit long-range electrostatics. PET-MAD's energies favour large dipoles more than r²SCAN's do, so it probably exaggerates differences between layers. The slab's free faces can set its gap. The melt's height is fixed by an assumed volume for each oxide, which the added thickness mostly repeats.", "note": "This is one small glass. Its step scatters from glass to glass by 0.6 to 1.2 V, depending on the layer, so only the mean of many is a prediction. A state's shares are as the DFT code divides it among the atoms, and another division would give other shares.", "zero_of_the_shifts": "The blank only adds HfO₂ to HfO₂, which should shift nothing, yet its vacuum step lies 0.26 ± 0.05 V from that of the stack with no layer, for an unknown cause. So the zero of these shifts is unsure by about that much, and those from the blank were mostly more negative than the measured ones. This layer's mean shift is negative from the blank and positive from the stack with no layer, so the calculation doesn't show which way it moves a threshold.", "threshold_shift_of_all_cells_V": {"mean": -0.088, "standard_error": 0.072, "cells": 128, "mean_from_the_stack_with_no_layer": 0.177}, "r2SCAN": {"vacuum_step_hafnia_less_silica_eV": -2.103, "slab_gap_eV": 3.159, "highest_filled_state_shares": {"O": 0.94, "Si": 0.0, "Hf": 0.03, "Ti": 0.03, "B": 0.01}, "lowest_empty_state_shares": {"O": 0.19, "Si": 0.0, "Hf": 0.01, "Ti": 0.78, "B": 0.02}, "threshold_shift_V": 0.273, "largest_force_left_eV_per_angstrom": 0.051, "dopants": {"B": {"effective_coordination_number": 2.95, "oxygen_bond_angstrom": 1.367, "share_of_its_oxygens_on_Si": 0.31, "share_of_its_oxygens_on_Hf": 0.5}, "Ti": {"effective_coordination_number": 3.93, "oxygen_bond_angstrom": 1.831, "share_of_its_oxygens_on_Si": 0.25, "share_of_its_oxygens_on_Hf": 0.62}}, "Si_O_Si_bridges": 44, "oxygens_on_one_Si": 8, "O_O_bonds": 0}, "structure_from_the_learned_potentials": {"cell_angstrom": [10.5, 10.5, 29.0], "elements": "O O Si O O Si O O O O Si Si O Si O O Si Si Si O Si O O O Si Si O O O O Si Si O O O O Si O O O O O Si O Si Si O Si O O O O Si O O O O O O O O Si O Si Si Si O O Si O O O O O Hf O O O O O O Hf Hf Hf Hf O Hf Hf O O O O O O O Hf O Hf O O O O O O Hf O Hf Hf O O Hf O Hf O O O O O Hf Hf Hf O O Hf O O O Hf O O O Hf Hf O O Hf O O O O Hf Hf O O Ti B O O O O O B O O B O O B B O O O B Ti O", "tags": "100111001101111001110010100101000110100000010100001100010110011111110101211221212111122111112222212112211222112221221111111122221112212212112222111111111111111111111", "positions_angstrom": [[9.138, 5.155, 12.981], [4.109, 6.675, 7.598], [1.584, 4.051, 8.121], [9.123, 9.186, 12.315], [7.01, 5.187, 11.519], [10.481, 4.813, 12.165], [2.352, 7.379, 5.844], [8.678, 5.124, 7.738], [3.182, 2.064, 10.284], [8.791, 3.318, 9.805], [1.629, 8.667, 6.565], [7.729, 4.401, 12.727], [0.653, 0.137, 13.09], [1.593, 9.488, 9.464], [7.069, 0.264, 12.346], [1.655, 8.47, 8.191], [7.398, 9.168, 8.654], [4.805, 7.457, 12.495], [8.272, 10.244, 11.462], [3.026, 3.169, 12.798], [3.836, 0.393, 6.422], [2.869, 3.189, 7.653], [2.083, 6.65, 10.799], [0.127, 3.354, 7.956], [1.881, 6.84, 12.426], [7.943, 5.652, 6.374], [7.91, 9.407, 5.554], [0.563, 9.207, 10.649], [6.96, 10.434, 7.734], [3.096, 9.817, 10.084], [5.672, 6.67, 8.017], [6.789, 10.482, 6.113], [5.194, 10.15, 5.872], [1.451, 0.541, 8.869], [5.104, 9.026, 12.274], [5.534, 3.272, 6.779], [0.238, 9.317, 12.26], [0.074, 8.82, 6.077], [6.182, 8.06, 8.713], [6.534, 6.389, 6.686], [7.602, 4.289, 5.501], [2.514, 9.981, 6.171], [3.943, 3.288, 6.423], [4.761, 1.291, 12.116], [9.007, 8.393, 6.28], [5.545, 0.022, 12.771], [3.984, 0.674, 8.028], [2.973, 6.073, 6.592], [8.116, 2.613, 7.404], [3.692, 1.853, 5.669], [0.011, 3.21, 11.841], [10.499, 5.558, 10.699], [9.042, 3.619, 8.252], [3.614, 4.779, 5.769], [7.008, 1.477, 5.468], [1.875, 4.568, 9.639], [8.846, 6.849, 5.727], [1.272, 5.413, 12.932], [7.969, 2.886, 12.219], [8.65, 8.45, 7.878], [5.913, 5.393, 8.985], [3.025, 0.793, 9.322], [9.232, 0.97, 10.987], [9.168, 2.554, 11.183], [3.984, 2.608, 11.585], [5.664, 5.231, 10.621], [0.868, 7.985, 12.901], [4.864, 3.866, 11.022], [7.038, 2.917, 6.238], [7.709, 9.553, 10.14], [1.665, 5.462, 7.343], [5.448, 0.075, 14.362], [0.52, 6.012, 23.525], [1.03, 7.949, 18.252], [2.697, 4.187, 19.349], [8.16, 7.753, 21.516], [5.44, 0.758, 21.712], [3.941, 1.373, 17.782], [8.204, 2.501, 23.471], [8.782, 8.375, 17.668], [0.514, 2.512, 23.53], [4.354, 0.765, 15.814], [2.721, 7.616, 19.367], [0.114, 5.95, 17.784], [5.446, 5.942, 18.138], [0.513, 9.514, 23.532], [6.912, 4.252, 23.098], [7.793, 7.92, 19.477], [3.517, 9.464, 19.796], [2.66, 0.996, 14.952], [3.964, 7.405, 17.682], [9.363, 2.495, 19.862], [8.16, 4.25, 21.513], [8.204, 9.498, 23.477], [5.439, 4.258, 21.708], [1.662, 7.763, 23.102], [0.19, 0.76, 21.714], [2.859, 0.858, 19.393], [2.91, 7.769, 21.516], [4.122, 2.547, 19.941], [9.358, 9.463, 19.888], [8.16, 0.749, 21.518], [5.439, 7.761, 21.71], [6.906, 2.381, 19.47], [5.395, 2.694, 18.271], [0.187, 7.762, 21.716], [4.324, 2.508, 21.997], [6.91, 7.753, 23.101], [5.938, 2.156, 16.372], [1.568, 2.556, 19.548], [1.66, 0.762, 23.106], [8.209, 5.997, 23.471], [9.575, 2.507, 22.0], [6.712, 4.302, 17.67], [5.763, 2.506, 23.525], [2.956, 9.514, 23.476], [4.478, 3.29, 14.66], [1.244, 0.425, 18.348], [8.14, 4.296, 19.339], [10.439, 9.576, 17.689], [0.142, 2.334, 17.994], [9.171, 0.77, 17.847], [6.872, 7.262, 17.414], [8.046, 0.658, 19.48], [2.911, 4.26, 21.512], [2.961, 6.013, 23.466], [2.958, 2.516, 23.474], [9.577, 6.006, 21.999], [9.611, 4.132, 17.938], [1.55, 5.797, 19.328], [6.76, 6.026, 19.654], [9.573, 9.509, 22.003], [6.909, 0.753, 23.103], [6.769, 9.605, 19.414], [5.767, 6.006, 23.522], [4.328, 6.009, 21.994], [9.288, 6.086, 19.661], [0.189, 4.257, 21.714], [4.068, 6.064, 19.836], [4.198, 4.301, 17.959], [1.665, 4.26, 23.1], [4.323, 9.51, 22.001], [5.762, 9.506, 23.529], [2.91, 0.767, 21.519], [0.895, 0.641, 14.89], [4.17, 8.298, 16.622], [3.94, 9.586, 16.795], [1.307, 5.719, 16.194], [0.201, 1.9, 15.983], [9.001, 6.359, 16.544], [4.65, 7.871, 15.421], [1.322, 5.624, 10.294], [5.692, 6.726, 13.688], [1.679, 3.756, 17.363], [3.201, 3.449, 14.132], [3.305, 7.201, 13.047], [2.228, 3.89, 14.968], [1.781, 4.453, 16.137], [8.19, 7.284, 17.022], [7.045, 4.215, 14.184], [5.368, 5.673, 15.854], [0.452, 9.652, 15.82], [5.244, 6.738, 14.98], [5.966, 3.88, 15.524], [4.969, 6.613, 11.124]]}, "structure_after_r2SCAN": {"cell_angstrom": [10.5, 10.5, 29.0], "elements": "O O Si O O Si O O O O Si Si O Si O O Si Si Si O Si O O O Si Si O O O O Si Si O O O O Si O O O O O Si O Si Si O Si O O O O Si O O O O O O O O Si O Si Si Si O O Si O O O O O Hf O O O O O O Hf Hf Hf Hf O Hf Hf O O O O O O O Hf O Hf O O O O O O Hf O Hf Hf O O Hf O Hf O O O O O Hf Hf Hf O O Hf O O O Hf O O O Hf Hf O O Hf O O O O Hf Hf O O Ti B O O O O O B O O B O O B B O O O B Ti O", "tags": "100111001101111001110010100101000110100000010100001100010110011111110101211221212111122111112222212112211222112221221111111122221112212212112222111111111111111111111", "positions_angstrom": [[9.142, 5.115, 12.988], [4.109, 6.675, 7.598], [1.584, 4.051, 8.121], [9.17, 9.15, 12.307], [7.062, 5.169, 11.466], [10.496, 4.802, 12.175], [2.352, 7.379, 5.844], [8.678, 5.124, 7.738], [3.209, 2.049, 10.283], [8.812, 3.306, 9.806], [1.629, 8.667, 6.565], [7.747, 4.366, 12.674], [0.67, 0.165, 13.021], [1.61, 9.48, 9.461], [7.127, 0.212, 12.38], [1.655, 8.47, 8.191], [7.398, 9.168, 8.654], [4.848, 7.412, 12.49], [8.315, 10.214, 11.458], [3.14, 3.158, 12.79], [3.836, 0.393, 6.422], [2.869, 3.189, 7.653], [2.113, 6.63, 10.83], [0.127, 3.354, 7.956], [1.924, 6.825, 12.454], [7.943, 5.652, 6.374], [7.91, 9.407, 5.554], [0.586, 9.166, 10.639], [6.96, 10.434, 7.734], [3.113, 9.804, 10.078], [5.672, 6.67, 8.017], [6.789, 10.482, 6.113], [5.194, 10.15, 5.872], [1.457, 0.537, 8.89], [5.132, 8.987, 12.275], [5.534, 3.272, 6.779], [0.281, 9.304, 12.243], [0.074, 8.82, 6.077], [6.182, 8.06, 8.713], [6.534, 6.389, 6.686], [7.602, 4.289, 5.501], [2.514, 9.981, 6.171], [3.943, 3.288, 6.423], [4.824, 1.245, 12.069], [9.007, 8.393, 6.28], [5.589, -0.018, 12.753], [3.984, 0.674, 8.028], [2.973, 6.073, 6.592], [8.116, 2.613, 7.404], [3.692, 1.853, 5.669], [0.037, 3.198, 11.842], [10.523, 5.554, 10.719], [9.042, 3.619, 8.252], [3.614, 4.779, 5.769], [7.008, 1.477, 5.468], [1.888, 4.568, 9.637], [8.846, 6.849, 5.727], [1.264, 5.423, 12.958], [7.997, 2.848, 12.194], [8.65, 8.45, 7.878], [5.913, 5.393, 8.985], [3.034, 0.78, 9.324], [9.269, 0.943, 10.981], [9.206, 2.529, 11.166], [4.053, 2.574, 11.56], [5.694, 5.208, 10.603], [0.966, 8.02, 12.924], [4.935, 3.822, 10.997], [7.038, 2.917, 6.238], [7.723, 9.543, 10.142], [1.665, 5.462, 7.343], [5.464, 0.073, 14.342], [0.656, 5.998, 23.434], [1.242, 8.026, 18.206], [2.815, 4.168, 19.237], [8.296, 7.739, 21.425], [5.576, 0.744, 21.62], [4.207, 1.232, 17.768], [8.34, 2.487, 23.38], [9.188, 8.001, 17.622], [0.651, 2.498, 23.439], [4.362, 0.823, 15.732], [2.902, 7.612, 19.269], [0.133, 6.169, 17.761], [5.589, 5.938, 18.046], [0.649, 9.5, 23.44], [7.048, 4.238, 23.007], [7.968, 7.873, 19.379], [3.679, 9.458, 19.726], [2.645, 1.077, 14.902], [4.152, 7.455, 17.6], [9.507, 2.455, 19.763], [8.296, 4.236, 21.422], [8.34, 9.484, 23.386], [5.575, 4.244, 21.617], [1.798, 7.749, 23.011], [0.326, 0.746, 21.623], [2.995, 0.84, 19.309], [3.046, 7.755, 21.424], [4.251, 2.536, 19.85], [9.512, 9.456, 19.777], [8.296, 0.735, 21.427], [5.575, 7.747, 21.619], [7.06, 2.37, 19.423], [5.551, 2.669, 18.225], [0.324, 7.748, 21.624], [4.46, 2.494, 21.906], [7.047, 7.739, 23.01], [6.102, 2.129, 16.33], [1.703, 2.534, 19.504], [1.796, 0.748, 23.014], [8.345, 5.983, 23.38], [9.711, 2.493, 21.908], [6.873, 4.278, 17.624], [5.899, 2.492, 23.434], [3.092, 9.5, 23.384], [4.463, 3.104, 14.775], [1.402, 0.444, 18.208], [8.307, 4.262, 19.247], [10.567, 9.602, 17.621], [0.287, 2.347, 17.906], [9.293, 0.736, 17.757], [7.035, 7.312, 17.34], [8.177, 0.635, 19.391], [3.047, 4.246, 21.421], [3.097, 5.999, 23.375], [3.094, 2.502, 23.383], [9.713, 5.992, 21.908], [9.864, 4.19, 17.962], [1.7, 5.791, 19.171], [6.928, 6.023, 19.554], [9.709, 9.495, 21.912], [7.045, 0.739, 23.011], [6.953, 9.564, 19.26], [5.903, 5.992, 23.431], [4.464, 5.995, 21.902], [9.45, 6.093, 19.642], [0.325, 4.243, 21.623], [4.225, 6.043, 19.737], [4.37, 4.273, 17.873], [1.801, 4.246, 23.009], [4.459, 9.496, 21.91], [5.898, 9.492, 23.438], [3.046, 0.753, 21.428], [0.89, 0.687, 14.814], [4.27, 8.331, 16.501], [3.796, 9.564, 16.55], [1.373, 5.609, 16.323], [0.191, 1.96, 15.882], [8.966, 6.096, 16.368], [4.921, 7.905, 15.381], [1.346, 5.615, 10.309], [5.79, 6.67, 13.63], [1.948, 3.543, 17.256], [3.249, 3.39, 14.134], [3.364, 7.133, 13.079], [2.285, 3.963, 14.882], [1.886, 4.37, 16.128], [8.313, 7.095, 16.902], [6.975, 4.158, 14.085], [5.486, 5.65, 15.81], [0.463, 9.681, 15.736], [5.413, 6.727, 14.938], [6.014, 3.816, 15.496], [4.983, 6.572, 11.12]]}, "run_times": ["melt and quench of 2 cells with the learned potential PET-MAD, 64 runs (165 atoms): 2,406 to 5,073 s each on 4 vCPUs (AMD EPYC, Intel Xeon).", "r²SCAN relaxation, 128 runs (165 atoms): 118 to 1,093 s each on 16 vCPUs (AMD EPYC, Intel Xeon).", "HSE06 single point, 4 runs (165 atoms): 463 to 652 s each on 16 vCPUs (AMD EPYC, Intel Xeon)."]}